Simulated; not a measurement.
{"formula": "MgAl2O4", "space_group": "Fd-3m", "property": "a dopant's or impurity's charge states, levels and formation energy", "of": {"defect": "Be on Al's site"}, "series": ["Guests on Al's site in MgAl2O4 (Fd-3m)", "Be on Al's site in different crystals"], "results": {"r²SCAN": {"method": {"name": "r²SCAN supercell at one k-point, searched from several starting structures in PBEsol, corrected for its size, and set against HSE06's band edges, with the energies of the states that are stable or nearly so from a larger supercell of 182 atoms", "program": "VASP 6.6.1 for the supercells and the alignment of the band edges, and our DFT code for the host's permittivities, gap in HSE06 and competing phases, with our own scripts for the search, the relaxations and the size correction", "known_error": "As it's run here, 23 levels of single acceptors were 0.20 eV from measured ones on average, or 48% of their mean depth, and mostly too deep. It gave no value for 1 more, which may be the harder ones. The tests of the method as it's run here weren't blind: the calculation, and our rules for which values count, were refined after results on those cases had been seen, though nothing was fitted to them. With earlier builds and no larger supercell, a blind test missed our pass mark on 15 acceptors, whose depths were 0.20 eV from measured ones on average (75% of the mean depth), and mostly too large. Localised holes have come out as much as 0.8 eV too deep, which for Zn in Ga₂O₃ was 108% of the measured depth. Formation energies were checked only for 8 interstitial 3d metals in Si, and were 0.43 eV (16%) from measured ones on average, and mostly too low.", "formation_energies": "They are VASP's, all lowered by 0.04 eV, which is our DFT code's difference from it on single points at a charge of −1, each with its own elements. That is because VASP's PAW files here are lighter."}, "values": {"host_band_gap_in_HSE06_eV": 7.18, "stable_charges": [0, -1], "further_charges_may_be_stable": true, "transition_levels": [{"charges": "0/-1", "rests_on": "the carrier's orbital in the distorted cell without it, which avoids self-interaction", "above_valence_band_eV": 2.33, "below_conduction_band_eV": 4.85, "kind": "hole localised at the defect"}], "formation_energy_with_fermi_level_at_valence_band_top_eV": {"0": 2.59, "-1": 4.92}, "formation_energy_with_fermi_level_in_mid_gap_eV": 1.33, "growth_for_these_energies": {"favours_the_defect": "most", "chemical_potentials_from_elements_at_0_K_eV": {"Be": -4.85, "Al": -6.77}, "in_equilibrium_with": ["O₂ gas at 1000 K and 1 bar", "solid MgO from the Materials Project", "solid BeO from the Materials Project"]}, "unpaired_electrons": {"0": 1, "-1": 0}, "capture_of_a_carrier": {"charge_before": 0, "captures": "electron", "zero_phonon_line_eV": 4.85, "relaxation_energy_eV": 1.35, "mean_phonon_energy_meV": 77, "huang_rhys_factor": 17.4, "classical_barrier_to_nonradiative_capture_eV": 2.28, "emission_peak_if_radiative_eV": 3.5, "emission_width_at_300_K_eV": 0.8}}, "bader_charges": {"method": "Bader's partition of r²SCAN's density in our DFT code, on VASP's structures and spins, in units of e. They are usually much smaller than formal charges.", "by_the_cell's_charge": {"−1": {"guest": 1.79, "atom_that_it_replaces": 2.59, "nearest_neighbours": [{"element": "O", "count": 6, "mean_charge": -1.73, "in_the_perfect_crystal": -1.73}]}}}, "second_code": {"method": "Our DFT code repeated the stable states in r²SCAN as single points on VASP's structures and spins, with its own PAW files and its own energies of the elements. It then searched each for a lower electronic state, with the spin free and the atoms held. The structures, the band edges, any change in a larger supercell and any hydrogen-like estimate are taken from the first calculation, so those aren't checked. For a localised carrier only the closed shell at its structure was repeated, since its energy is taken from that.", "levels_above_valence_band": {"(0/−1)": {"VASP_eV": 2.33, "dft_eV": 2.31, "difference_as_percent_of_the_gap": -0.4}}, "formation_energy_from_the_elements_in_mid_gap": {"VASP_eV": 3.28, "dft_eV": 3.24, "difference_as_percent": -1.2}, "search_by_charge": {"−1": "It found no state more than 0.05 eV lower."}}}, "HSE06": {"method": {"name": "HSE06 supercell at one k-point, with the atoms relaxed from where r²SCAN left them after a search in PBEsol, and corrected for its size, with r²SCAN's changes of energy in a larger supercell of 182 atoms", "program": "Our DFT code, after the semilocal runs in VASP 6.6.1, with our own scripts for the search, the relaxations and the size correction", "known_error": "As it's run here, 22 levels of single acceptors were 0.12 eV from measured ones on average, or 29% of their mean depth. It gave no value for 2 more, which may be the harder ones. The tests of the method as it's run here weren't blind: the calculation, and our rules for which values count, were refined after results on those cases had been seen, though nothing was fitted to them. It usually binds a localised hole less deeply than the study in r²SCAN does."}, "values": {"host_band_gap_eV": 7.18, "stable_charges": [1, 0, -1], "further_charges_may_be_stable": true, "transition_levels": [{"charges": "+1/0", "above_valence_band_eV": 0.99, "below_conduction_band_eV": 6.19}, {"charges": "0/-1", "above_valence_band_eV": 1.41, "below_conduction_band_eV": 5.77}], "capture_of_a_carrier": {"charge_before": 0, "captures": "electron", "zero_phonon_line_eV": 5.77, "relaxation_energy_eV": 1.38, "mean_phonon_energy_meV": 77, "huang_rhys_factor": 17.9, "classical_barrier_to_nonradiative_capture_eV": 3.51, "emission_peak_if_radiative_eV": 4.39, "emission_width_at_300_K_eV": 0.81}}}, "DD-RSH-CAM": {"method": {"name": "DD-RSH-CAM supercell at one k-point, with the atoms relaxed from where r²SCAN left them after a search in PBEsol, and corrected for its size, with r²SCAN's changes of energy in a larger supercell of 182 atoms", "program": "Our DFT code, after the semilocal runs in VASP 6.6.1, with our own scripts for the search, the relaxations and the size correction", "known_error": "As it's run here, 20 levels of single acceptors were 0.53 eV from measured ones on average, or 122% of their mean depth, and mostly too deep. We count that as a miss. It gave no value for 4 more, which may be the harder ones. The tests of the method as it's run here weren't blind: the calculation, and our rules for which values count, were refined after results on those cases had been seen, though nothing was fitted to them. Localised holes have come out over 1 eV too deep, which for Li in MgO is over 150% of the measured depth."}, "values": {"host_band_gap_eV": 9.23, "stable_charges": [1, 0, -1], "further_charges_may_be_stable": true, "transition_levels": [{"charges": "+1/0", "above_valence_band_eV": 2.65, "below_conduction_band_eV": 6.59}, {"charges": "0/-1", "above_valence_band_eV": 3.12, "below_conduction_band_eV": 6.11}], "capture_of_a_carrier": {"charge_before": 0, "captures": "electron", "zero_phonon_line_eV": 6.11, "relaxation_energy_eV": 1.51, "mean_phonon_energy_meV": 79, "huang_rhys_factor": 19.1, "classical_barrier_to_nonradiative_capture_eV": 3.53, "emission_peak_if_radiative_eV": 4.61, "emission_width_at_300_K_eV": 0.85}}}}, "agreement": "The functionals r²SCAN, HSE06 and DD-RSH-CAM agree that this defect can turn negative (an acceptor level), but not on whether it can also turn positive (a donor level): in r²SCAN it is stable at a charge of 0 and −1; in HSE06 and DD-RSH-CAM at +1, 0 and −1. A level counts here however deep it is, and needn't dope the crystal. In r²SCAN a state at a disputed charge isn't counted, so that difference may not be real. Further charges may be stable in each. Of the levels that can be compared, (+1/0) differs most: HSE06 and DD-RSH-CAM put it 14% and 29% of the way up their gaps, and differ by 15% of the gap. These results aren't independent: the hybrids start from r²SCAN's structures and spins, or from each other's, and try no other charge, and r²SCAN takes HSE06's band edges. At a charge of 0 the two hybrids ended in different structures. Each tried the other's only where its notes say so, and no value of r²SCAN's comes from either.", "formation_energy_from_the_elements_in_mid_gap": {"about": "The guest comes from its element at 0 K, and any atom that it replaces returns to its own, so no compound limits their chemical potentials. The Fermi level is in the middle of HSE06's gap, and each method has its own lowest charge there. The elements have r²SCAN's structures and magnetic orders in each method, but for weak moments and moves worth under 0.05 eV, and any change that r²SCAN found in a larger supercell is added in each. Unless it's noted otherwise, the r²SCAN and rev-vdW-DF2 values are VASP's, shifted by our DFT code's difference from it on single points in r²SCAN. The HSE06 value comes from the same code and supercells as its levels, with no dispersion forces. The rev-vdW-DF2 value comes from single points in VASP on r²SCAN's structures and spins, at each charge within 0.5 eV of the lowest in r²SCAN. HSE06's and rev-vdW-DF2's formation energies haven't been checked against measurements.", "r²SCAN": {"program": "VASP, shifted towards our DFT code", "charge": -1, "energy_eV": 3.24}, "HSE06": {"program": "our DFT code", "charge": -1, "energy_eV": 3.18, "by_charge_with_fermi_level_at_valence_band_top_eV": {"+1": 4.37, "0": 5.36, "−1": 6.77}}, "rev-vdW-DF2": {"program": "VASP, shifted towards our DFT code", "charge": -1, "energy_eV": 2.88}, "agreement": {"on_the_sign": "they agree", "spread_eV": 0.36, "spread_as_percent_of_the_mean_size": 12}}, "explaining_quantities": {"about": "These are for the first supercell, and the charges that came out stable, except those whose energy is only an estimate. Each functional relaxes from the last one's structure, and stops once it's predicted to gain under 8 meV more (16 in r²SCAN, after its first step), so distances may be a few hundredths of an Å off its own minimum, or still the last one's. One k-point can split bonds that should be equal, by as much as 6% for a soft centre in a narrow gap, and so a splitting of that size doesn't show a real distortion. A guest's move off its site may be false too. Orbitals are Kohn–Sham ones at the supercell's one k-point, which misses the band edges, and count from that functional's own valence-band top with no correction for the cell's charge, so they aren't transition levels. The nearest atoms needn't all be bonded.", "host_band_edges_on_r²SCAN's_structure_with_the_mean_potentials_aligned": {"r²SCAN": {"valence_band_top_eV": 0.0, "conduction_band_bottom_eV": 6.2}, "HSE06": {"valence_band_top_eV": -0.86, "conduction_band_bottom_eV": 6.32}}, "host_static_permittivity_in_r²SCAN_principal_values": [8.0, 8.0, 8.0], "r²SCAN": {"moments_and_shares": "within VASP's atomic spheres", "nearest_atoms_of_the_replaced_atom_Å": {"O": [1.92, 1.92, 1.92, 1.92, 1.92, 1.92]}, "by_charge": {"0": {"nearest_atoms_Å": {"O": [1.64, 1.82, 1.83, 1.94, 1.96, 2.54]}, "guest_off_its_site_Å": 0.34, "largest_move_of_a_host_atom_Å": 0.3, "percent_of_the_trapped_carrier_on_the_guest": 0}, "-1": {"no_atom_moved_in_this_functional": true, "nearest_atoms_Å": {"O": [1.88, 1.89, 1.9, 1.93, 1.94, 1.94]}, "guest_off_its_site_Å": 0.03, "largest_move_of_a_host_atom_Å": 0.06, "the_cell's_moment_μB": 0, "highest_filled_orbital": {"eV": 0.36, "percent_on_the_guest": 0}, "lowest_empty_orbital": {"eV": 7.06, "percent_on_the_guest": 1}}}}, "HSE06": {"moments_and_shares": "Hirshfeld's and Voronoi's, in our DFT code", "nearest_atoms_of_the_replaced_atom_Å": {"O": [1.92, 1.92, 1.92, 1.92, 1.92, 1.92]}, "by_charge": {"+1": {"nearest_atoms_Å": {"O": [1.63, 1.63, 1.79, 1.82, 2.56, 2.56]}, "guest_off_its_site_Å": 0.51, "largest_move_of_a_host_atom_Å": 0.29, "the_cell's_moment_μB": 2, "moment_on_the_guest_μB": 0.01, "highest_filled_orbital": {"eV": -0.06, "percent_on_the_guest": 0}, "lowest_empty_orbital": {"eV": 1.97, "percent_on_the_guest": 1}}, "0": {"nearest_atoms_Å": {"O": [1.63, 1.82, 1.83, 1.94, 1.96, 2.53]}, "guest_off_its_site_Å": 0.33, "largest_move_of_a_host_atom_Å": 0.3, "the_cell's_moment_μB": 1, "moment_on_the_guest_μB": 0.01, "highest_filled_orbital": {"eV": 0.19, "percent_on_the_guest": 2}, "lowest_empty_orbital": {"eV": 2.03, "percent_on_the_guest": 1}}, "-1": {"nearest_atoms_Å": {"O": [1.89, 1.89, 1.91, 1.93, 1.94, 1.94]}, "guest_off_its_site_Å": 0.03, "largest_move_of_a_host_atom_Å": 0.06, "the_cell's_moment_μB": 0, "highest_filled_orbital": {"eV": 0.33, "percent_on_the_guest": 2}, "lowest_empty_orbital": {"eV": 8.06, "percent_on_the_guest": 0}}}}, "DD-RSH-CAM": {"moments_and_shares": "Hirshfeld's and Voronoi's, in our DFT code", "nearest_atoms_of_the_replaced_atom_Å": {"O": [1.91, 1.91, 1.91, 1.91, 1.91, 1.91]}, "by_charge": {"+1": {"nearest_atoms_Å": {"O": [1.62, 1.62, 1.8, 1.84, 2.6, 2.6]}, "guest_off_its_site_Å": 0.52, "largest_move_of_a_host_atom_Å": 0.32, "the_cell's_moment_μB": 2, "moment_on_the_guest_μB": 0.01, "highest_filled_orbital": {"eV": -0.07, "percent_on_the_guest": 0}, "lowest_empty_orbital": {"eV": 5.05, "percent_on_the_guest": 2}}, "0": {"nearest_atoms_Å": {"O": [1.62, 1.68, 1.87, 1.87, 2.33, 2.58]}, "guest_off_its_site_Å": 0.44, "largest_move_of_a_host_atom_Å": 0.31, "the_cell's_moment_μB": 1, "moment_on_the_guest_μB": 0.01, "highest_filled_orbital": {"eV": 0.55, "percent_on_the_guest": 1}, "lowest_empty_orbital": {"eV": 5.27, "percent_on_the_guest": 2}}, "-1": {"nearest_atoms_Å": {"O": [1.89, 1.9, 1.91, 1.94, 1.95, 1.95]}, "guest_off_its_site_Å": 0.03, "largest_move_of_a_host_atom_Å": 0.05, "the_cell's_moment_μB": 0, "highest_filled_orbital": {"eV": 0.33, "percent_on_the_guest": 2}, "lowest_empty_orbital": {"eV": 10.16, "percent_on_the_guest": 1}}}}}, "structure": {"host": {"relaxed_in": "r²SCAN", "relaxed_by": "our DFT code", "origin_choice": 2, "cell": {"a": 8.085}, "sites": [["Mg", "8a", 0.125, 0.125, 0.125], ["Al", "16d", 0.5, 0.5, 0.5], ["O", "32e", 0.2636, 0.2636, 0.2636]], "starting_structure": "a measured one from the Crystallography Open Database"}, "defect_in_r²SCAN": {"supercell_vectors_Å": [[-8.085, -4.042, 4.042], [-4.042, 4.042, 8.085], [-4.042, 8.085, -4.042]], "the_16_nearest_atoms_from_the_guest_by_charge_Å": {"0": [["O", 0.07, 1.63, 0.15], ["O", -0.12, -0.47, -1.76], ["O", 1.82, -0.21, 0.15], ["O", 0.06, -0.21, 1.93], ["O", -1.9, -0.48, -0.03], ["O", -0.2, -2.53, -0.09], ["Al", 1.97, 1.69, 0.05], ["Al", -0.05, 1.67, 2.06], ["Al", -2.04, -0.33, -1.92], ["Al", 1.93, -0.33, 2.04], ["Mg", -1.06, 2.72, -0.96], ["Al", -0.04, -2.33, -2.01], ["O", 1.86, 1.59, 1.96], ["Al", -2.12, -2.32, 0.06], ["Mg", 0.95, 0.66, -2.94], ["Mg", -3.04, 0.66, 1.05]], "-1": [["O", -0.09, -1.88, -0.12], ["O", -1.88, -0.09, -0.12], ["O", 0.13, 0.13, 1.9], ["O", -0.1, -0.09, -1.92], ["O", 0.13, 1.93, 0.1], ["O", 1.93, 0.13, 0.1], ["Al", -1.97, -1.97, 0.0], ["Al", 0.03, -1.96, -1.99], ["Al", -1.96, 0.03, -2.0], ["Al", 0.01, 2.0, 1.97], ["Al", 2.0, 0.01, 1.97], ["Al", 2.0, 2.0, -0.02], ["O", -1.9, -1.9, -1.92], ["Mg", -0.98, -0.98, 3.0], ["Mg", -2.99, 1.02, 0.99], ["Mg", 1.02, -2.99, 0.99]]}}}, "notes": {"on all the methods": ["Charges from +1 to −1 were calculated, in a supercell of 84 atoms whose images lie 9.9 Å apart. There, at one mean-value k-point, away from Γ, VASP relaxed 34 defect structures with PBEsol, and then, with r²SCAN, the best at each charge that the defect held. A relaxation stops, often at its first step in the second functional, once it is predicted to gain under 4 meV more in the first or 8 meV in the second (16 after its first step), and that gain is counted. One that runs out of steps may have up to 50 meV left. The size correction (after Kumagai and Oba) uses a static permittivity of 8.0. Of the structures in PBEsol, 16 began from random distortions, at charges of +1 and −1. Where PBEsol left other forms near the best there, the lowest few were relaxed in r²SCAN too. Last, four in PBEsol began from the best structure of a nearby charge. That stage found no clearly lower state that is counted. Since the first supercell's size can decide between close structures, one more of them, at a charge of −1, was relaxed in r²SCAN in a larger one too. No clearly lower state came of that.", "Only the nearest neighbours are listed, so longer bonds may be left out.", "Every value leaves out spin–orbit coupling, which in r²SCAN hardly changes the host's gap.", "The host was relaxed with its symmetry kept. On a coarser k-mesh that both codes took, VASP's gap with the supercell's PAW files differs from our DFT code's in HSE06 by −0.018 eV (−0.3%), and in DD-RSH-CAM by −0.079 eV (−0.9%). The conduction-band bottom is set by our DFT code's gap, so depths below it from VASP's cells would change by as much against VASP's own.", "DD-RSH-CAM's share of exact exchange comes from the electronic permittivity in r²SCAN, and wasn't made self-consistent. Fitted to the screening in the random-phase approximation on r²SCAN's bands, its inverse range is 1.50 Å⁻¹.", "The search can still miss a lower structure. In 91 settled defects of a random sample, twelve further random starting structures at each charge that they held lowered the least energy at some Fermi level by over 0.1 eV in 11, in r²SCAN's first supercell. The median of those falls was 0.4 eV (17% of the gap), and the largest 1.9 eV. Counting unstable charges too, 27 of 424 states fell by over 0.1 eV. This record's values include no such further random structures.", "To scale any error here, 0.1 eV is 1.4% of this crystal's gap in HSE06. The tests and other runs of ours that the methods' notes cite mostly used earlier builds of the programs."], "on r²SCAN": ["Aligned by the mean electrostatic potential, HSE06's valence-band top lies 0.86 eV below r²SCAN's, and its conduction-band bottom 0.11 eV above r²SCAN's, whose gap is 6.20 eV with the supercell's settings. Unless it is said below, a deep level stays put while those edges move, so its depth changes by that edge's shift.", "With r²SCAN, VASP also relaxed the states that are stable or nearly so in a larger supercell, of 182 atoms whose images lie 12.8 Å apart, and corrected them likewise. That changed their energies by +0.01 eV at 0 with the hole trapped and −0.01 eV at −1. The results include those changes, while the structures and the relaxation that follows a capture are the first cell's. Any other charge takes the change of the nearest one that was repeated without a trapped carrier. Counting from the valence-band top, the first cell alone gave (0/−1) at 2.35 eV.", "At the level (0/−1) the hole is localised on a single O (one with 2 Al, 1 Be and 1 Mg neighbours). Its energy is taken from the orbital that it empties, in the distorted cell with that orbital filled, since r²SCAN would spread it out, and moves with the valence-band top from r²SCAN to HSE06. It isn't known whether the defect can turn positive, since no starting structure put a second hole into the first one's distortion.", "At a charge of −1, it has 6 O at 1.88 to 1.94 Å, where Al had 6 O at 1.92 Å. At a charge of 0 the defect has the localised hole. 79% of its orbital is on one O. The O's bond to Be, of 1.88 Å, lengthens by 0.66 Å, its 2 bonds to Al, of 1.88 Å, lengthen by 0.05 Å, and its bond to Mg, of 1.92 Å, lengthens by 0.05 Å. The O moves 0.37 Å relative to those neighbours.", "At a charge of 0 the defect can capture an electron from the conduction-band bottom, which frees 4.85 eV. The atoms then move, by 2.1 amu^½ Å in mass-weighted distance, and give 1.35 eV to phonons, so the emission peaks at 3.50 eV. Of that relaxation, 0.45 eV is the correction for the cell's size, mostly for the ions' polarisation beyond it. The motion and its forces are only those within the cell. By the forces that set off that motion, the phonons' mean energy is 77 meV, and so the Huang–Rhys factor is 17. That makes the band 0.76 eV wide at half its height in the cold, and 0.80 eV at 300 K. The two states' parabolas cross 2.3 eV up, which is the classical barrier to capture without light. Any error in HSE06's gap passes into these energies. Stiff modes rule the phonons' mean energy, so the Huang–Rhys factor is a lower bound. In our tests of an earlier version of this method in GaN, emission peaks were 0.15 to 0.9 eV too low, or 4 to 26% of its gap.", "At a charge of +1, r²SCAN's own state would be stable. It is left out, since this method can't put a further hole's energy on the same footing as the trapped first one's, so the defect may well turn positive.", "These further numbers aren't settled. A state at a charge of +1 isn't counted, since this method can't put a further, loosely held hole on the same footing as the trapped first one. If it is counted, then by r²SCAN's own states, at +1, 0 and −1, without the trapped one, (+1/0) lies 1.10 eV above the valence-band top.", "By this method a hole also traps itself in the perfect crystal, by 0.67 eV, so no more than the rest of its depth binds it to the defect.", "O₂ is taken as no richer than at 1000 K and 1 bar, and all else is at 0 K. With the Fermi level less than 2.26 eV below the conduction-band bottom its energy is below zero, so it would form until it had pushed the Fermi level back.", "HSE06 often makes so wide a gap too narrow, by a few tenths of an eV or, in the widest, by over 2 eV, so levels may lie further from one edge or both than is given, and one just inside the true gap may be missed. The edges' error also passes into the formation energies of charged states, and of those with a shallow or localised carrier.", "The chemical potentials rest on energies at 0 K in r²SCAN, by our DFT code, of the elements, the host and any competing phases, each relaxed within its symmetry and searched for lower magnetic states in small cells. Those phases were picked from lists of known and predicted crystals by earlier calculations and learned potentials' estimates, so one may have been missed. Unmeasured cells that seem to be only the host with a little of the guest weren't counted."], "on HSE06": ["Our DFT code then relaxed the perfect cell and four of the defect's structures in HSE06, on the same lattice. The perfect cell's atoms hardly moved. The valence-band top and the gap of 7.18 eV are HSE06's by our DFT code for the crystal's own cell, whose atoms were relaxed likewise, but on a k-mesh and with its symmetry kept. That hardly changed the gap.", "At each structure's end our DFT code searched for a lower electronic state, with the net spin free. The atoms were held in that search, so it can miss a state that is lower only once they have moved. For the states that count it found none more than 0.03 eV lower.", "With r²SCAN, VASP also relaxed the states that are stable or nearly so in a larger supercell, of 182 atoms whose images lie 12.8 Å apart, and corrected them likewise. That changed their energies by +0.01 eV at 0 and −0.01 eV at −1. HSE06 wasn't run in that cell, and its energies at those charges are given the same changes. Any other charge takes the change of the nearest one that was repeated without a trapped carrier. Where its own hole is spread and not trapped, that state takes the change of the one without it.", "As the Fermi level rises through the gap, the defect's charge goes from +1 to 0, then −1. (+1/0) lies 0.99 eV above the valence-band top and 6.19 eV below the conduction-band bottom. (0/−1) lies 1.41 eV above the valence-band top and 5.77 eV below the conduction-band bottom.", "Counting from the valence-band top, the study from r²SCAN's energies, in the same gap, has (0/−1) at 2.33 eV. That study's energy at a charge of 0 isn't plain r²SCAN's, whose self-interaction tends to spread a carrier. The trapped hole's energy is taken from its orbital, as calculated in the same structure without that carrier.", "At a charge of −1, it has 6 O at 1.89 to 1.94 Å, where Al had 6 O at 1.92 Å. At a charge of 0, with one unpaired electron and 75% of the atoms' spin on one O, it has 5 O at 1.63 to 1.96 Å, where Al had 6 O at 1.92 Å (of which 1 O is now 2.53 Å away), and lies 0.3 Å off the site. At a charge of +1, with two unpaired electrons and 76% of the atoms' spin on two O, it has 4 O at 1.63 to 1.82 Å, where Al had 6 O at 1.92 Å (of which 2 O are now 2.56 Å away), and lies 0.5 Å off the site.", "The defect's own relaxation in HSE06 gained 0.04 eV at +1, 0.01 eV at 0 and 0.00 eV at −1. With self-interaction taken out, the study in r²SCAN traps a hole 2.33 eV from the valence-band top, at a charge of 0. Methods can differ by half an eV or more on such a carrier, even on one structure.", "At a charge of 0 the defect can capture an electron from the conduction-band bottom, which frees 5.77 eV. The atoms then move, by 2.1 amu^½ Å in mass-weighted distance, and give 1.38 eV to phonons, so the emission peaks at 4.39 eV. Of that relaxation, 0.43 eV is the correction for the cell's size, mostly for the ions' polarisation beyond it. The motion and its forces are only those within the cell. By the forces that set off that motion, the phonons' mean energy is 77 meV, and so the Huang–Rhys factor is 18. That makes the band 0.77 eV wide at half its height in the cold, and 0.81 eV at 300 K. The two states' parabolas cross 3.5 eV up, which is the classical barrier to capture without light. Any error in HSE06's gap passes into these energies. Stiff modes rule the phonons' mean energy, so the Huang–Rhys factor is a lower bound. This hybrid's light, as it's calculated here, wasn't checked against measurement.", "No starting structure put a second hole into the first one's distortion, so a state with two may lie lower than any here, which would deepen its level or add one.", "HSE06 often makes so wide a gap too narrow, by a few tenths of an eV or, in the widest, by over 2 eV, so levels may lie further from one edge or both than is given, and one just inside the true gap may be missed.", "The search can miss holes that are trapped on separate anions, and the hybrid was given a further start for them only where its notes say so, on one choice of atoms. So a state with several holes may lie lower than any here, by some tenths of an eV or more, which would move or add levels on the valence band's side."], "on DD-RSH-CAM": ["Our DFT code then relaxed the perfect cell and four of the defect's structures in DD-RSH-CAM, on the same lattice. The perfect cell's atoms moved by up to 0.01 Å, which gained 0.05 eV, and the defect's structures were given the same moves beforehand. The valence-band top and the gap of 9.24 eV are DD-RSH-CAM's by our DFT code for the crystal's own cell, whose atoms were relaxed likewise, but on a k-mesh and with its symmetry kept. That narrowed the gap by 0.02 eV. DD-RSH-CAM's share of exact exchange falls from 100% at short range to 34% at long range, which is the inverse of the crystal's electronic permittivity, and is half way between at 0.3 Å.", "At each structure's end our DFT code searched for a lower electronic state, with the net spin free. The atoms were held in that search, so it can miss a state that is lower only once they have moved. For the states that count it found none more than 0.03 eV lower.", "With r²SCAN, VASP also relaxed the states that are stable or nearly so in a larger supercell, of 182 atoms whose images lie 12.8 Å apart, and corrected them likewise. That changed their energies by +0.01 eV at 0 and −0.01 eV at −1. DD-RSH-CAM wasn't run in that cell, and its energies at those charges are given the same changes. Any other charge takes the change of the nearest one that was repeated without a trapped carrier. Where its own hole is spread and not trapped, that state takes the change of the one without it.", "As the Fermi level rises through the gap, the defect's charge goes from +1 to 0, then −1. (+1/0) lies 2.65 eV above the valence-band top and 6.59 eV below the conduction-band bottom. (0/−1) lies 3.12 eV above the valence-band top and 6.11 eV below the conduction-band bottom.", "Counting from the valence-band top, the study from r²SCAN's energies, in HSE06's gap of 7.2 eV, has (0/−1) at 2.33 eV. That puts (0/−1) 4.85 eV below HSE06's conduction-band bottom. That study's energy at a charge of 0 isn't plain r²SCAN's, whose self-interaction tends to spread a carrier. The trapped hole's energy is taken from its orbital, as calculated in the same structure without that carrier.", "At a charge of −1, it has 6 O at 1.89 to 1.95 Å, where Al had 6 O at 1.91 Å. At a charge of 0, with one unpaired electron and 84% of the atoms' spin on one O, it has 4 O at 1.62 to 1.87 Å, where Al had 6 O at 1.91 Å (of which 2 O are now 2.33 to 2.58 Å away), and lies 0.4 Å off the site. At a charge of +1, with two unpaired electrons and 84% of the atoms' spin on two O, it has 4 O at 1.62 to 1.84 Å, where Al had 6 O at 1.91 Å (of which 2 O are now 2.60 Å away), and lies 0.5 Å off the site.", "The defect's own relaxation in DD-RSH-CAM gained 0.13 eV at +1, 0.55 eV at 0 and 0.02 eV at −1. With self-interaction taken out, the study in r²SCAN traps a hole 2.33 eV from the valence-band top, at a charge of 0. Methods can differ by half an eV or more on such a carrier, even on one structure.", "At a charge of 0 the defect can capture an electron from the conduction-band bottom, which frees 6.11 eV. The atoms then move, by 2.5 amu^½ Å in mass-weighted distance, and give 1.51 eV to phonons, so the emission peaks at 4.61 eV. Of that relaxation, 0.43 eV is the correction for the cell's size, mostly for the ions' polarisation beyond it. The motion and its forces are only those within the cell. By the forces that set off that motion, the phonons' mean energy is 79 meV, and so the Huang–Rhys factor is 19. That makes the band 0.81 eV wide at half its height in the cold, and 0.85 eV at 300 K. The two states' parabolas cross 3.5 eV up, which is the classical barrier to capture without light. Any error in DD-RSH-CAM's gap passes into these energies. Stiff modes rule the phonons' mean energy, so the Huang–Rhys factor is a lower bound. This hybrid's light, as it's calculated here, wasn't checked against measurement.", "No starting structure put a second hole into the first one's distortion, so a state with two may lie lower than any here, which would deepen its level or add one.", "In our tests on oxides of Zn, Cd or main-group metals, DD-RSH-CAM's gap was usually wider than the measured one, in nine of them by 0.7 eV on average. So this gap may be too wide, and levels may lie nearer one edge or both than is given.", "The search can miss holes that are trapped on separate anions, and the hybrid was given a further start for them only where its notes say so, on one choice of atoms. So a state with several holes may lie lower than any here, by some tenths of an eV or more, which would move or add levels on the valence band's side."]}, "run_times": ["HSE06 single point, with a search for lower states, in our DFT code, 2 runs (84 atoms): 101 to 163 s each on 8 vCPUs (AMD EPYC).", "HSE06 relaxation, with a search for lower states, in our DFT code, 5 runs (84 atoms): 75 to 1,070 s each on 8 vCPUs (AMD EPYC, Intel Xeon).", "HSE06 band edges of the host in our DFT code (14 atoms): 12 s on 16 vCPUs (AMD EPYC).", "HSE06 relaxation of the host's own cell in our DFT code (14 atoms): 20 s on 8 vCPUs (AMD EPYC).", "HSE06 band edges of the host in our DFT code (14 atoms): 80 s on 8 vCPUs (Intel Xeon).", "DD-RSH-CAM single point, with a search for lower states, in our DFT code, 2 runs (84 atoms): 140 to 335 s each on 8 vCPUs (AMD EPYC).", "DD-RSH-CAM relaxation, with a search for lower states, in our DFT code, 5 runs (84 atoms): 305 to 1,886 s each on 8 vCPUs (AMD EPYC, Intel Xeon).", "DD-RSH-CAM band edges of the host in our DFT code (14 atoms): 18 s on 16 vCPUs (AMD EPYC).", "DD-RSH-CAM relaxation of the host's own cell in our DFT code (14 atoms): 108 s on 8 vCPUs (Intel Xeon).", "DD-RSH-CAM band edges of the host in our DFT code (14 atoms): 52 s on 8 vCPUs (AMD EPYC).", "HSE06 single point of a reference in our DFT code, 2 runs (1 to 2 atoms): 10 to 11 s each on 8 vCPUs (AMD EPYC).", "r²SCAN single point, with a search for lower states, in our DFT code, 3 runs (84 atoms): 32 to 34 s each on 8 vCPUs (AMD EPYC).", "r²SCAN single point of a reference in our DFT code, 2 runs (1 to 2 atoms): 3 s each on 8 vCPUs (AMD EPYC)."]}